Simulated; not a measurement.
{"formula": "LaCeMn2Sb2O2", "space_group": "P4mm", "property": "band gap", "method": {"name": "HSE06, without phonons or spin–orbit coupling", "program": "dft", "known_error": "In our tests on 44 magnetic insulators of 3d metals, HSE06 missed the measured gap, mostly an edge of absorption, by 0.7 eV on average, and was usually too wide."}, "notes": ["The least direct gap is taken within one spin.", "HSE06 can hold up moments and open a false gap in a compound that is really a metal, as many with one d electron or a mixed valence are.", "Spin–orbit coupling, which is left out, splits a partly filled f shell, and may change this gap markedly.", "The remaining notes are on the crystal's structure and ground state.", "r²SCAN leaves the 4f electron of trivalent Ce at the Fermi level, which can make an insulator a metal. A partly filled 4f shell has several states in r²SCAN, and a calculation can end in one that is up to 0.1 eV per atom above the lowest.", "r²SCAN can choose the wrong magnetic order, or give one to a crystal that really has none."], "caution": "The crystal's structure or ground state is in some doubt; see the notes after the results.", "values": {"band_gap_eV": 1.15, "gap_type": "between opposite spins", "valence_top_at": "Γ", "conduction_bottom_at": "M", "least_direct_gap_eV": 1.43, "least_direct_gap_at": "Γ", "band_gap_with_spin_orbit_eV": null}, "structure": {"cell": {"a": 4.229, "c": 9.557}, "sites": [["La", "1a", 0, 0, 0], ["Ce", "1b", 0.5, 0.5, 0.2368], ["Mn", "2c", 0.5, 0, 0.6168], ["Sb", "1a", 0, 0, 0.4375], ["Sb", "1b", 0.5, 0.5, 0.7965], ["O", "2c", 0.5, 0, 0.1206]], "relaxed_in": "r²SCAN", "starting_structure": "a calculated one from the Open Quantum Materials Database"}, "ground_state": {"method": "r²SCAN", "program": "dft", "energy_above_hull_meV_per_atom": 0, "band_gap_eV": 0.22, "band_gap_with_spin_orbit_eV": 0.19, "magnetic_order": "ferrimagnetic", "kind_of_order_is_decided_in_this_method": false}, "notes_on_the_results": {"notes": ["The valence top is in the minority spin, and the conduction bottom in the other.", "HSE06 with spin–orbit coupling isn't set up here for magnets. The change that the coupling makes in r²SCAN would leave a gap of 1.12 eV, but what it does to this partly filled shell there needn't hold in HSE06.", "The remaining notes are on the crystal's structure and ground state.", "The magnetic order is undecided, since most of the net moment is that of Ce spins, alone or in chains or layers, on which the other spins' couplings largely cancel, and no order was obtained that differs only in that these alternate.", "In its magnetic order, a distortion shifts atoms by up to 0.01 Å, which is averaged out in the structure that is given."]}, "run_times": {"this_property": ["HSE06 single point with band energies (8 atoms, 75 k-points, bands at 7 k-points, spin-polarised): 3.2 min on 16 vCPUs (AMD EPYC)."]}}